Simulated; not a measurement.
{"material": "amorphous W₄₀Pb₂₂Te₃₈ oxide", "nominal_atomic_percent": {"O": 68.55, "Pb": 6.92, "Te": 11.95, "W": 12.58}, "how_its_cells_were_made": "The learned potential PET-MAD-S 1.6 cooled 6 melts of about 101 atoms (starting temperature 3700 to 4200 K) at 82 to 92 K/ps, with its pressure corrected to DFT's, to 45% of their starting temperature, and then to 300 K in a few ps. VASP, in r²SCAN+rVV10 without spin, then relaxed each glass's atoms and volume at 0 K. Springs kept the hot anions from pairing. So fast a quench leaves more disorder than a real glass has, and the composition may really crystallise or unmix.", "cell": "Number 1 of 6. One cell's values scatter about the glass's.", "atoms_in_the_cell": {"O": 70, "Pb": 7, "Te": 12, "W": 13}, "structure": {"method": "A learned potential's quench, last relaxed in r²SCAN+rVV10 by our DFT code.", "cubic_cell_side_angstrom": 11.872, "positions_angstrom": {"O": [[10.04, 4.5, 5.15], [4.55, 11.41, 10.4], [5.27, 6.26, 0.36], [3.11, 4.55, 11.37], [4.65, 1.14, 0.9], [8.11, 3.77, 9.7], [3.01, 2.8, 2.59], [7.55, 5.5, 4.63], [9.64, 1.26, 1.47], [10.99, 0.17, 10.14], [5.77, 0.91, 3.81], [9.86, 4.21, 0.01], [3.88, 4.98, 7.57], [2.09, 7.62, 8.59], [8.89, 7.59, 4.07], [2.3, 10.47, 9.58], [2.4, 1.46, 5.52], [0.29, 11.18, 5.67], [0.49, 3.13, 11.82], [0.57, 1.01, 3.31], [8.89, 9.77, 5.75], [2.08, 5.43, 3.01], [11.75, 2.42, 6.66], [8.54, 0.28, 3.83], [8.05, 9.52, 2.87], [4.51, 1.94, 10.18], [2.66, 7.14, 11.83], [0.7, 5.63, 0.79], [1.94, 0.67, 10.85], [6.67, 5.12, 7.45], [3.48, 10.22, 0.71], [6.09, 7.87, 3.74], [6.63, 3.16, 5.57], [5.55, 4.67, 10.2], [0.49, 8.22, 5.82], [7.08, 0.94, 6.97], [2.01, 2.85, 9.32], [7.52, 6.88, 1.72], [10.84, 2.65, 9.18], [8.65, 3.44, 6.88], [0.93, 0.32, 8.37], [6.79, 2.41, 11.85], [4.83, 8.71, 10.43], [6.93, 7.94, 6.19], [5.7, 8.77, 1.19], [10.01, 0.33, 7.5], [10.11, 5.97, 2.11], [3.74, 7.37, 2.36], [6.33, 11.19, 0.05], [10.37, 7.15, 10.61], [8.41, 8.87, 11.75], [3.09, 7.39, 6.19], [0.55, 10.64, 0.21], [8.43, 3.02, 3.36], [6.53, 10.4, 4.61], [5.86, 10.67, 7.94], [1.05, 8.09, 2.1], [11.21, 3.46, 2.49], [3.39, 4.03, 5.03], [11.8, 9.43, 9.62], [5.42, 5.35, 2.89], [7.57, 6.5, 10.2], [11.6, 7.17, 8.13], [8.75, 8.88, 8.91], [1.08, 5.4, 6.39], [2.62, 11.06, 3.84], [7.06, 0.75, 9.78], [4.54, 2.37, 7.07], [0.72, 5.25, 9.78], [5.2, 7.19, 8.22]], "Pb": [[4.95, 0.29, 5.89], [4.09, 9.11, 8.2], [9.39, 1.95, 11.0], [10.85, 9.76, 7.02], [5.36, 2.85, 2.49], [2.36, 0.3, 1.41], [10.78, 4.57, 7.4]], "Te": [[7.49, 11.5, 8.27], [4.25, 6.1, 10.7], [1.93, 3.71, 3.79], [9.0, 7.97, 2.16], [3.01, 3.42, 6.87], [5.27, 6.16, 6.69], [6.82, 3.13, 7.5], [9.87, 1.64, 3.22], [3.15, 0.39, 9.39], [0.5, 7.51, 9.82], [6.95, 11.46, 3.05], [7.26, 4.69, 11.04]], "W": [[1.54, 3.92, 10.63], [1.43, 0.2, 4.65], [7.68, 8.82, 4.89], [0.58, 11.03, 10.4], [11.01, 4.72, 1.26], [5.01, 9.84, 11.82], [8.33, 4.03, 4.96], [11.35, 1.36, 8.02], [1.45, 7.11, 6.79], [5.69, 1.11, 11.26], [2.1, 6.83, 1.66], [8.76, 7.88, 10.33], [5.62, 6.98, 2.3]]}}, "density": {"method": "The volume that VASP's r²SCAN+rVV10 gave after the learned potential's quench.", "known_error": "It was 4% from the measured density (root mean square) in 45 oxide glasses and dense films.", "g_per_cm3": 6.44}, "thermal_conductivity": {"method": "Calculated by the harmonic theory of Allen and Feldman, in r²SCAN+rVV10 without spin, by our plane-wave PAW DFT code. That relaxed the cell's atoms again at its volume, to 0.003 eV/Å, and found its force constants by perturbation theory, at 500 eV and Γ. They were interpolated to 4×4×4 wavevectors, with the long-ranged forces of the Born charges. A mode's diffusivity sums its couplings to the others by the heat flux, and we gave that sum's delta function a Gaussian's standard deviation of 0.89 meV, which is four spacings of the lower half of the modes. The modes have Bose–Einstein statistics, and the structure is frozen at every temperature. Anharmonicity, the long free paths of sound waves, any electrons' heat and a film's interfaces are left out.", "known_error": "It usually reads low, and it failed its check on films. For about 55 bulk oxide glasses at room temperature, it gave a median 0.8 of the measured value, and 0.65 to 1.1 for eight in ten. About a quarter of those were measured as diffusivities, which we multiplied by our own heat capacities. For 19 oxide and nitride films the median was 0.8 too, but that range was 0.5 to 1.6, and it predicted the changes between one laboratory's films no better than assuming none. In–Zn and In–Ga–Zn oxides read 0.45 to 0.75, and no oxide of Hf or Zr could be checked. Other temperatures are nearly unchecked, and the cold values can be much lower still, as Si₃N₄'s was at 100 K.", "at_300_k_w_per_m_k": 0.373, "along_x_y_and_z_at_300_k_w_per_m_k": [0.379, 0.423, 0.317], "by_temperature_w_per_m_k": {"100 K": 0.234, "150 K": 0.287, "200 K": 0.324, "250 K": 0.352, "300 K": 0.373, "400 K": 0.402, "500 K": 0.42, "600 K": 0.431}}, "dielectric_response": {"method": "Perturbation theory in r²SCAN+rVV10 by our DFT code, on a shifted 2×2×2 mesh, with the ions' part from the harmonic modes at Γ. One soft mode can dominate that part in a cell.", "known_error": "These weren't themselves checked against measurements. In 356 oxide cells both constants were a median 2% above those of a method in VASP, whose static constant erred by about 25% against measured oxides. That one was 1.6 to 1.8 times too high for five of nine films with much La or Zr, and only 0.4 to 0.6 of the four highest measured constants, those of Nb₂O₅, SrTa₂O₆, LaLuO₃ and a bismuth borate.", "electronic_dielectric_constant": 4.11, "static_dielectric_constant": 18.0, "mean_born_charges_e": {"O": -2.05, "Pb": 3.43, "Te": 4.43, "W": 5.08}}, "run_times": ["r²SCAN+rVV10 relaxation, perturbation theory with a field and Allen–Feldman sums in our DFT code (102 atoms): 1,014 s on 16 vCPUs (AMD EPYC)."]}